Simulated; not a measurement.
{"formula": "Cs2PO3F", "space_group": "Pnma", "property": "lattice thermal conductivity", "of": {"temperature_K": 300}, "method": {"name": "the phonons' Boltzmann equation with three-phonon, four-phonon and isotope scattering, and wave-like tunnelling between branches, on forces from r²SCAN", "program": "The DFT code, phono3py 4.13 and FourPhonon 1.3, with our own scripts for the force constants", "known_error": "In our tests near 300 K, some in PBEsol, crystals that were too anharmonic for this method or had imaginary modes came out at 0.3 to 4 times the measured value."}, "notes": ["An element's sites are numbered in the order in which the structure lists them.", "Wavevectors q are in the reciprocal axes of the conventional cell.", "The remaining notes are on the crystal's structure and ground state.", "The gap in r²SCAN is typically 20 to 30% too narrow, by our tests."], "caution": "Some of these results are doubtful; see the notes after them.", "structure": {"cell": {"a": 8.353, "b": 6.374, "c": 11.019}, "sites": [["Cs", "4c", 0.0023, 0.25, 0.213], ["Cs", "4c", 0.3281, 0.25, 0.9167], ["P", "4c", 0.2523, 0.25, 0.5835], ["O", "4c", 0.2021, 0.25, 0.4516], ["O", "8d", 0.2156, 0.0499, 0.6514], ["F", "4c", 0.4498, 0.25, 0.5767]], "relaxed_in": "r²SCAN", "starting_structure": "a measured one from the Crystallography Open Database"}, "values": {"conductivity_W_per_m_K": null}, "ground_state": {"method": "r²SCAN", "program": "dft", "energy_above_hull_meV_per_atom": 0, "magnetic_order": "none"}, "notes_on_the_results": {"notes": ["The conductivity isn't settled, since the calculation gives its phonons a mean width of 38.5% of their frequencies, counting none as over 100%, which is too wide for the method, whose limit is 8%. That width may be the method's error, since the crystal has stiff bonds, with phonons up to 1199 cm⁻¹, and where such bonds swing, as in a molecular ion, this method can overstate four-phonon scattering. Without four-phonon scattering, whose calculated rates are unsure once they are so high, the mean width would be 4.9%. The fitted force constants give no imaginary phonon.", "The solution itself came to 0.45 W/(m K), as a mean over directions. That and the figures below may be far off, and count as no values. In our tests, crystals that were too anharmonic mostly came out at 0.4 to 0.9 times their measured conductivities, but CuI at 4 times. The force constants were fitted to the forces in 50 randomly displaced supercells, with Born charges found by perturbation theory with r²SCAN.", "By direction, the solution came to 0.33 W/(m K) along a, 0.53 along b and 0.49 along c.", "The heat capacity is 1.52 MJ/(m³ K). In displacements as large as classical thermal motion's, the cubic forces are 16% of the harmonic ones. The strongest bonds set that figure, which says little of a loosely held atom. Over all the modes, most of which carry little heat, the phonons' widths are on average 38.5% of their frequencies, and would be 4.9% without four-phonon scattering. Four-phonon collisions make 64% of the scattering of those that carry the heat.", "Half of the heat is carried by phonons below 29 cm⁻¹, and nine tenths below 146, in a spectrum that reaches 1199 and whose widest gap runs from 700 to 991. Half is carried by free paths of over 1.3 nm, in modes that hold 1.0% of the heat capacity. Half is carried by phonons that are faster than 1.5 km/s, and half by those that live longer than 1.1 ps. These medians follow whichever modes still carry the heat, so more scattering can raise them.", "By frequency, in steps of 100 cm⁻¹ from zero, the shares of the heat are 81, 10, 0, 2, 0 and 4%, with 3% above 600. By branch, counted from the lowest at each wavevector, the first 6 carry 9, 32, 15, 4, 2 and 1%, and the other 78 together 38%.", "These are the 8 modes with the largest shares of the heat on this mesh of 175 wavevectors, each with its number of equivalent wavevectors, its frequency, speed and lifetime, and their joint share: branch 3 at q = (0, 0, 1/5), ×2, 20 cm⁻¹, 3.2 km/s, 6.0 ps, 8.5%; branch 2 at q = (1/5, 0, 1/5), ×4, 17 cm⁻¹, 1.6 km/s, 6.1 ps, 5.1%; branch 2 at q = (1/5, 0, 0), ×2, 13 cm⁻¹, 1.6 km/s, 9.3 ps, 4.9%; branch 2 at q = (0, 1/7, 1/5), ×4, 17 cm⁻¹, 1.7 km/s, 5.0 ps, 4.2%; branch 2 at q = (0, 0, 1/5), ×2, 10 cm⁻¹, 1.6 km/s, 10 ps, 3.8%; branch 2 at q = (1/5, 1/7, 1/5), ×8, 21 cm⁻¹, 1.6 km/s, 2.4 ps, 3.4%; branch 2 at q = (1/5, 1/7, 0), ×4, 19 cm⁻¹, 1.6 km/s, 2.6 ps, 2.2%; branch 3 at q = (1/5, 0, 0), ×2, 25 cm⁻¹, 3.0 km/s, 1.1 ps, 2.0%. The modes nearest Γ also stand for the longer waves that the mesh misses, so their shares, and those of the lowest frequencies, depend on the mesh. The four-phonon rates are sampled at random, so the lifetime and share of a mode that is scattered mostly that way can be far off.", "It would be 165% higher without four-phonon scattering, the same with one isotope of each element, and the same by relaxation times. The rise without four-phonon scattering is more than those collisions' share suggests, partly since it rests on modes with little other scattering, which are sampled coarsely. Tunnelling between modes gives 82% of it, or 0.37 W/(m K), which is left out of the shares of the heat above. Our own correction for the longest sound waves, which phono3py's mesh samples poorly, gives 3% of the conductivity. In grains of 100 nm, whose walls scatter every phonon, it is 0.45 W/(m K), or 100% as much. That includes 0.37 W/(m K) of tunnelling, which was calculated again with the walls' scattering added to the modes' widths. Of the heat in those grains, tunnelling aside, half is carried below 31 cm⁻¹ and nine tenths below 150, and the lowest three branches carry 54%. With tunnelling, the conductivity within such a grain is 0.33 W/(m K) along a, 0.53 along b and 0.49 along c. Tunnelling isn't calculated again for the mean values without four-phonon scattering and with one isotope of each element, but is held at 0.37 W/(m K).", "By the fitted force constants, the lowest optical mode at Γ is 33 cm⁻¹, moving the atoms mostly along b, with 61% of its kinetic energy on Cs (37% on Cs1 and 24% on Cs2), 23% on F and 13% on O (12% on O2); and the lowest mode of the waves that double the cell, at q = (0, 0, 1/2), is 23 cm⁻¹, moving the atoms mostly along b, with 71% of its kinetic energy on Cs (36% on Cs1 and 35% on Cs2) and 13% on O. Under 40 cm⁻¹ the fit can be off by tens of cm⁻¹, and can hide a weak instability. A mode can be low because its atoms are heavy, so these shares needn't show which atom is held most loosely.", "At 300 K its phonons are strongly damped. Heat then also shifts their frequencies, which is left out, and can change the value by a third or more. The widths and the four-phonon share may be too high, and the conductivity too low, since the crystal has stiff bonds, with phonons up to 1199 cm⁻¹, and where such bonds swing, as in a molecular ion, this method can overstate four-phonon scattering.", "A separate calculation of its harmonic spectrum, by frozen waves, found no imaginary mode at its own wavevectors."]}, "run_times": {"this_property": ["Drawing of randomly displaced supercells: 2 s on 4 vCPUs (AMD EPYC).", "r²SCAN single point, 54 runs: from 6 s (84 atoms, 2 k-points) to 39 s (140 atoms, 4 k-points) on 16 vCPUs (AMD EPYC), summing to 16 min.", "r²SCAN DFPT permittivity and Born charges with their ground state (28 atoms, 18 k-points, further k-points of its own for the field's response): 28 s on 16 vCPUs (AMD EPYC).", "phono3py and FourPhonon, phonon Boltzmann transport with three-phonon scattering and randomly sampled four-phonon processes, after a fit of force constants to given forces (28 atoms, 175 three-phonon q-points): 4.0 min on 16 vCPUs (AMD EPYC).", "Together these used 5.5 vCPU-hours."]}}